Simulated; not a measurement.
{"formula": "K2CeAcTe4", "space_group": "P2/m", "property": "orbital make-up of the electronic states", "method": {"name": "r²SCAN+rVV10, with Löwdin's projections of the states", "program": "our DFT code", "known_error": "In our tests on 61 crystals, our DFT code and VASP agreed within 0.05 eV on a centre and 1 point on a share nine times in ten, but another choice of orbitals often changes a share by 10 to 60% of itself, and typically moves a centre by 0.1 eV, or by 0.3 for an early metal's d and 0.7 for a metal's p."}, "notes": ["Our DFT code projects the states on free atoms' orbitals, made orthogonal by Löwdin's method, and our own script averages over energy, so counts and shares are approximate.", "A shell's centre is the mean energy of the middle 80% of its filled states, over all its element's atoms, and its marks are the means around their 10% and 90% points. Its count includes its share of the bonds, so a formally empty shell has one too.", "Energies are from the valence-band top, and states are counted down to −12 eV, or −17 for K 3p, Ce 5d, Ac 6d, Te 5s and Te 5p. A shell may have gaps between its marks, so its centre is a mean and needn't be a level. Weight in a distant band can pull a mark far out, and the centre too.", "The shares of the highest filled and the lowest empty state are means over any states that are degenerate with them. Those within 0.3 eV can differ, since a flatter band nearby can outweigh that state.", "The rest of the states lies in shells that aren't named, such as most elements' outer s, or in no orbital, as between the atoms. Most metals' empty p shells aren't projected on, so their neighbours' counts and shares take in part of that weight.", "The d shells of Ce and Ac are wide enough to take in part of the neighbours' states, so their weight in the filled states can be too high.", "The f shell of Ac is empty in the free atom, so its count is mixed in from other states, and its weight in the filled states depends much on the projection.", "These states are calculated without spin–orbit coupling, which would split Ce 4f and Te 5p.", "The remaining notes are on the crystal's structure and ground state.", "r²SCAN leaves the 4f electron of trivalent Ce at the Fermi level, which can make an insulator a metal. A partly filled 4f shell has several states in r²SCAN, and a calculation can end in one that is up to 0.1 eV per atom above the lowest.", "r²SCAN+rVV10 can choose the wrong magnetic order, or give one to a crystal that really has none."], "caution": "The crystal's structure or ground state is in some doubt; see the notes after the results.", "structure": {"cell": {"a": 8.201, "b": 4.734, "c": 8.538, "beta": 108.67}, "sites": [["K", "1a", 0, 0, 0], ["K", "1e", 0.5, 0.5, 0], ["Ce", "1f", 0, 0.5, 0.5], ["Ac", "1g", 0.5, 0, 0.5], ["Te", "2m", 0.2317, 0, 0.7203], ["Te", "2n", 0.2494, 0.5, 0.2743]], "relaxed_in": "r²SCAN+rVV10", "starting_structure": "a calculated one from the Alexandria database"}, "values": {"filled_shells": {"K 3p": {"electrons_per_atom": 6.0, "centre_eV": -14.06, "lower_mark_eV": -14.2, "upper_mark_eV": -13.9}, "Ce 5d": {"electrons_per_atom": 1.7, "centre_eV": null, "lower_mark_eV": null, "upper_mark_eV": -1.6}, "Ce 4f": {"electrons_per_atom": 1.2, "centre_eV": -0.14, "lower_mark_eV": -1.3, "upper_mark_eV": 0.0}, "Ac 6d": {"electrons_per_atom": 1.9, "centre_eV": null, "lower_mark_eV": null, "upper_mark_eV": -1.6}, "Ac 5f": {"electrons_per_atom": 0.4, "centre_eV": -2.56, "lower_mark_eV": -10.2, "upper_mark_eV": -1.0}, "Te 5s": {"electrons_per_atom": 1.7, "centre_eV": -10.29, "lower_mark_eV": -10.6, "upper_mark_eV": -10.1}, "Te 5p": {"electrons_per_atom": 4.8, "centre_eV": -1.9, "lower_mark_eV": -2.8, "upper_mark_eV": -1.1}}, "shares_within_0.3_eV_of_the_valence_band_top_percent": {"Ce 4f": 100}, "shares_within_0.3_eV_of_the_conduction_band_bottom_percent": {"Ce 4f": 92, "Te 5p": 3, "Ac 6d": 2, "Ce 5d": 1, "the rest": 1}, "shares_of_the_highest_filled_state_percent": {"Ce 4f": 100}, "shares_of_the_lowest_empty_state_percent": {"Ce 4f": 92, "Ce 5d": 4, "Ac 6d": 2, "Te 5p": 1, "the rest": 1}}, "ground_state": {"method": "r²SCAN+rVV10", "program": "our DFT code", "energy_above_hull_meV_per_atom": 4, "magnetic_order": "antiferromagnetic"}, "notes_on_the_results": {"notes": ["Part of Ce 5d lies far down, among the s bands, which pull its lower mark down to −8.7 eV, and can pull its centre too, which comes out at −2.65 eV, so neither is given as a value.", "Part of Ac 6d lies far down, among the s bands, which pull its lower mark down to −10.3 eV, and can pull its centre too, which comes out at −3.08 eV, so neither is given as a value.", "The highest energy at which K 3p holds most of the states is −13.94 eV, and the next band begins 3.05 eV above that.", "The remaining notes are on the crystal's structure and ground state.", "Beside the open 4f shell of trivalent Ce, the gap in r²SCAN+rVV10 usually opens at the 4f levels, and one of this size was typically a third of HSE06's in our tests."]}, "run_times": {"this_property": ["Our DFT code, r²SCAN+rVV10 single point with density of states (16 atoms, 36 k-points, 294-point k-mesh for the density of states, spin-polarised): 2.6 min on 16 vCPUs (Intel Xeon)."]}}